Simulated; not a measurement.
{"formula": "MgZnSe2", "space_group": "Pna2_1", "property": "refractive index and optical absorption", "method": {"name": "r²SCAN+rVV10 by independent particles, moved to HSE06's gap, without excitons, local fields, phonons or spin–orbit coupling", "program": "dft", "known_error": "In our tests on 54 crystals with direct gaps over 1.2 eV, it missed the refractive index measured below the gap by 3% on average, while Abbe numbers were about a quarter too high, and absorption near the edge was often only half the measured."}, "notes": ["The onsets share the error of HSE06's gap. In our tests on 150 semiconductors to which it gave 1 to 4 eV, HSE06 missed the measured gap by 0.3 eV on average, and was up to about 1 eV too narrow in ionic ones.", "The remaining notes are on the crystal's structure and ground state.", "The gap in r²SCAN+rVV10 is typically 20 to 30% too narrow, by our tests."], "caution": "Some of these results are doubtful; see the notes after them.", "values": {"refractive_index_at_long_wavelengths": 2.26, "electronic_permittivity": 5.12, "refractive_index_at_589_nm": 2.37, "refractive_index_at_589_nm_by_polarisation": {"along a": 2.37, "along b": 2.37, "along c": 2.39}, "birefringence_at_long_wavelengths": 0.017, "birefringence_at_589_nm": 0.02, "abbe_number": 15, "onset_of_direct_absorption_at_1_per_μm_eV": 3.16, "onset_above_band_gap_eV": 0.03, "onset_of_direct_absorption_at_10_per_μm_eV": 4.34, "direct_absorption_at_589_nm_per_μm": 0, "efficiency_of_an_ideal_solar_cell_0.5_μm_thick_by_direct_absorption_percent": 3.0}, "structure": {"cell": {"a": 7.081, "b": 8.201, "c": 6.677}, "sites": [["Mg", "4a", 0.0867, 0.1235, 0], ["Zn", "4a", 0.0802, 0.6258, 0.0021], ["Se", "4a", 0.0743, 0.6182, 0.3691], ["Se", "4a", 0.0912, 0.1324, 0.3847]], "relaxed_in": "r²SCAN+rVV10", "starting_structure": "a calculated one from the Alexandria database"}, "ground_state": {"method": "r²SCAN+rVV10", "program": "dft", "energy_above_hull_meV_per_atom": 24, "magnetic_order": "none"}, "notes_on_the_results": {"notes": ["Every transition is moved up by 0.47 eV, which makes the least direct gap 3.13 eV, as in HSE06. That is also its band gap.", "The transition across r²SCAN+rVV10's least direct gap, at Γ, is allowed: its Kane energy 2|p|²/m is 12.61 eV, as a mean over polarisations (12 along a, 12 along b and 14 along c). That is summed over the 3 transitions within about 0.03 eV of the lowest.", "The polarisations' onsets lie close together: their spread, from where one reaches 1 per μm to where all do, is 0.02 eV.", "Up to 10 eV, the mean ε₂, smoothed, has a peak of 9.0 at 6.3 eV.", "Sunlight (AM1.5G) offers 1.3 mA/cm² above the band gap of 3.13 eV, of which a film 500 nm thick on a mirror, with no reflection at its front, absorbs 1.2. With only the radiative loss of a perfect absorber with that gap, a film's efficiency would be 3.0%.", "Spin–orbit coupling, which is left out, narrows the least direct gap by 0.14 eV, and may move the onsets by as much."]}, "run_times": {"this_property": ["HSE06 single point with band energies (16 atoms, 36 k-points, bands at 2 k-points): 43 s on 16 vCPUs (AMD EPYC).", "r²SCAN+rVV10 single point with independent-particle optics, 2 runs (16 atoms, 48 k-points): 49 s (1 k-point for the optics, 32 empty bands) and 12 min (72 empty bands) on 4 vCPUs (AMD EPYC).", "Together these used 62 vCPU-minutes."]}}